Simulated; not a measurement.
{"formula": "Ge", "space_group": "Fd-3m", "property": "the gap in a hybrid whose exact exchange follows the crystal's screening at every distance", "method": {"name": "a range-separated dielectric-dependent hybrid, starting from the crystal as relaxed in r²SCAN", "program": "dft", "run_in": "DD-RSH-CAM with spin–orbit coupling", "in_general": "DD-RSH-CAM (Chen et al., 2018, Phys. Rev. Materials 2, 073803) has full exact exchange at short range, and at long range a share 1/ε∞, by r²SCAN. Elements beyond Ni bring spin–orbit coupling, except beside some lanthanides. Zero-point motion is omitted. On 37 semiconductors without O or Cu, at measured cells, its mean error was 0.16 eV, and plain HSE06's 0.22. Many oxides' gaps are 0.5 to 1 eV too wide. The DFT code gives the permittivity, the screening and the levels. Our own scripts fit the range, and find the band edges, taking levels between the k-mesh's points from a like hybrid of shorter range."}, "notes": ["The DFT code calculated the crystal as relaxed in r²SCAN, with no atom moved, and made its orbitals self-consistent in the dielectric-dependent hybrid DD-RSH-CAM. Here its share of exact exchange falls from 100% at short range to 5.7% at long range, and the rest is PBE's. The share is half way down when two electrons are 0.39 Å apart.", "The share at long range is the inverse of the electronic permittivity, which by perturbation theory in r²SCAN is 17.5."], "structure": {"origin_choice": 2, "cell": {"a": 5.673}, "sites": [["Ge", "8a", 0.125, 0.125, 0.125]], "relaxed_in": "r²SCAN", "starting_structure": "a measured one from the Crystallography Open Database"}, "values": {"band_gap_by_DD-RSH-CAM_in_eV": 0.59, "excess_of_the_least_direct_gap_over_the_band_gap_by_DD-RSH-CAM_in_eV": 0.12, "electronic_permittivity_by_r²SCAN": 17.5, "inverse_range_of_the_screening_in_Å⁻¹": 1.21}, "notes_on_the_results": {"notes": ["The inverse range, μ = 1.21 Å⁻¹, is fitted to the screening, as calculated at 180 wavevectors in the random-phase approximation on r²SCAN's bands.", "Band gap in DD-RSH-CAM, with spin–orbit coupling: 0.59 eV, indirect, from Γ to L. The least direct gap is 0.71 eV, at Γ. Without the coupling the band gap is 0.69 eV."]}, "run_times": {"this_calculation": ["r²SCAN DFPT permittivity and Born charges with their ground state (2 atoms, 9×9×9 k-mesh, 12×12×12 non-uniform k-mesh for the field's response in a reduced basis): 37 s on 4 vCPUs (Intel Xeon).", "RPA@r²SCAN dielectric matrix at one q-point with its ground state (2 atoms, 2×2×2 k-mesh, 410 empty bands, 150 eV screening cutoff): 2 s on 4 vCPUs (Intel Xeon).", "DD-RSH-CAM single point (2 atoms, 7×7×7 k-mesh): 6 s on 16 vCPUs (Intel Xeon).", "DD-RSH-CAM's screened stand-in single point with band energies (2 atoms, 7×7×7 k-mesh, bands at 3 k-points): 9 s on 16 vCPUs (Intel Xeon).", "r²SCAN+SOC single point with band energies (2 atoms, 6×6×6 k-mesh, with a search for the band edges over many further k-points): 14 s on 4 vCPUs (Intel Xeon).", "DD-RSH-CAM+SOC single point (2 atoms, 7×7×7 k-mesh): 62 s on 16 vCPUs (Intel Xeon).", "DD-RSH-CAM's screened stand-in+SOC single point with band energies (2 atoms, 7×7×7 k-mesh, bands at 1 k-point): 24 s on 16 vCPUs (Intel Xeon).", "Together these used 30 vCPU-minutes."]}}